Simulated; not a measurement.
{"material": "amorphous SiO₂/largely crystalline HfO₂ with an oxide layer of Nb", "family": "dipole layers between amorphous silica and largely crystalline hafnia", "design": {"dopant": "Nb", "codopant": null, "share": 50}, "added_cations_1e14_per_cm2": {"Nb": 7.26}, "method": "Learned potentials made this structure. NEP89 quenched the two films, and PET-MAD relaxed them, and then, with every mass set to 25 u, melted the middle of the stack at 5000 K, held it at 3200 K for 4.5 ps, cooled it to 1400 K in 9 ps and then to 100 K, and relaxed it. r²SCAN at 500 eV (PAW, Γ point, dipole correction) then relaxed it for up to 12 steps, towards 0.12 eV/Å. Atoms tagged 0 stayed where the potentials put them, and those tagged 2 moved as one body. The undoped stacks' and crystalline oxides' values were calculated beforehand in the DFT code, with the same PAW files. A threshold shift is the vacuum step of a blank, which is the same stack with a layer of HfO₂, less this stack's.", "check_against_measurements": "This method missed its check: for six elements, differences between mean shifts were 0.32 V off, where 0.25 was allowed and predicting no change gives 0.44. That supports a large change's direction, and not its size. The other quantities are unchecked. No measured shift was compared for Nb.", "limits": "There is no silicon channel, gate metal or fixed charge, and the layer was put at the interface by hand. The potentials have no explicit long-range electrostatics. PET-MAD's energies favour large dipoles more than r²SCAN's do, so it probably exaggerates differences between layers. The slab's free faces can set its gap. The melt's height is fixed by an assumed volume for each oxide, which the added thickness mostly repeats.", "note": "This is one small glass. Its step scatters from glass to glass by 0.6 to 1.2 V, depending on the layer, so only the mean of many is a prediction. A state's shares are as the DFT code divides it among the atoms, and another division would give other shares.", "zero_of_the_shifts": "The blank only adds HfO₂ to HfO₂, which should shift nothing, yet its vacuum step lies 0.26 ± 0.05 V from that of the stack with no layer, for an unknown cause. So the zero of these shifts is unsure by about that much, and those from the blank were mostly more negative than the measured ones. This layer's mean shift is negative from the blank and positive from the stack with no layer, so the calculation doesn't show which way it moves a threshold.", "threshold_shift_of_all_cells_V": {"mean": -0.194, "standard_error": 0.054, "cells": 128, "mean_from_the_stack_with_no_layer": 0.071}, "r2SCAN": {"vacuum_step_hafnia_less_silica_eV": -1.427, "slab_gap_eV": 3.51, "highest_filled_state_shares": {"O": 0.95, "Si": 0.0, "Hf": 0.03, "Nb": 0.02}, "lowest_empty_state_shares": {"O": 0.3, "Si": 0.01, "Hf": 0.02, "Nb": 0.67}, "threshold_shift_V": 0.693, "largest_force_left_eV_per_angstrom": 0.1, "dopants": {"Nb": {"effective_coordination_number": 4.45, "oxygen_bond_angstrom": 1.903, "share_of_its_oxygens_on_Si": 0.21, "share_of_its_oxygens_on_Hf": 0.5}}, "Si_O_Si_bridges": 45, "oxygens_on_one_Si": 6, "O_O_bonds": 0}, "structure_from_the_learned_potentials": {"cell_angstrom": [10.5, 10.5, 30.0], "elements": "O O Si O O O O O O O Si O O O Si Si O O Si Si O O Si Si O O Si O Si Si O Si Si Si Si Si O Si Si O Si O Si O O O O O Si O O O O O O Si O O O O O O O Si O O Si O O O O O O Hf Hf Hf O O O Hf O O O O O Hf O O O Hf Hf Hf O O O Hf O O O O O Hf O O O O O O O Hf O O O O Hf O Hf O O Hf Hf O O O Hf O O O O O Hf O Hf Hf Hf Hf O Hf O O O Hf O Hf O O O O Nb Nb O Nb O Nb O Nb O O O O Nb O O O O Nb O O O O O Nb", "tags": "1010001011010010111101101000001110001111111110101111000010000010000101112211222121112211111212222121121221212212111112122111222222211112111222211111111111111111111111111111", "positions_angstrom": [[8.447, 8.8, 10.141], [10.096, 2.97, 6.192], [1.197, 9.415, 11.252], [10.276, 7.886, 8.315], [8.275, 9.634, 7.672], [0.673, 5.413, 7.434], [7.661, 3.561, 10.431], [6.567, 9.819, 5.527], [1.167, 6.372, 9.855], [0.943, 0.261, 12.1], [7.968, 6.648, 6.541], [3.651, 3.94, 13.465], [10.433, 0.871, 7.737], [6.603, 4.826, 8.533], [6.52, 6.886, 12.125], [10.237, 1.318, 6.182], [7.897, 9.744, 17.514], [9.572, 1.491, 13.505], [8.653, 0.211, 13.929], [2.367, 5.56, 10.539], [8.426, 7.992, 5.685], [3.592, 2.277, 11.32], [4.534, 3.298, 12.161], [3.906, 7.888, 8.091], [3.671, 6.447, 10.76], [9.047, 0.356, 5.558], [1.273, 0.52, 8.568], [5.052, 3.951, 6.712], [8.095, 9.594, 6.059], [8.754, 8.41, 8.624], [5.147, 4.179, 10.913], [3.972, 8.013, 11.018], [3.132, 2.677, 9.799], [2.573, 0.771, 6.028], [4.541, 2.48, 7.162], [5.128, 10.182, 6.192], [2.653, 8.776, 11.61], [0.016, 1.569, 12.165], [8.858, 8.664, 11.702], [7.974, 7.539, 12.446], [6.509, 4.661, 10.145], [5.322, 8.015, 11.931], [0.578, 4.34, 12.392], [2.643, 4.217, 9.702], [1.824, 5.268, 12.002], [2.347, 10.496, 7.463], [5.86, 2.874, 12.982], [4.578, 6.407, 7.942], [9.25, 3.403, 10.201], [9.904, 4.486, 11.273], [6.776, 6.14, 10.714], [9.692, 1.928, 10.778], [7.896, 7.128, 8.11], [5.435, 1.147, 6.874], [3.135, 2.264, 6.366], [9.962, 4.317, 7.154], [8.444, 10.018, 12.48], [4.354, 2.448, 8.769], [2.32, 7.533, 7.852], [6.473, 6.124, 6.184], [8.878, 5.3, 6.431], [1.109, 0.936, 5.347], [4.197, 8.596, 9.524], [0.96, 6.769, 8.328], [9.624, 3.639, 8.601], [4.681, 8.892, 7.077], [5.628, 5.337, 7.335], [1.855, 1.804, 9.353], [3.78, 10.468, 5.268], [10.473, 8.422, 11.696], [1.044, 2.791, 12.339], [1.078, 9.852, 9.684], [5.828, 5.733, 22.721], [7.083, 2.231, 24.303], [8.663, 4.242, 19.598], [5.509, 2.289, 20.484], [8.551, 5.735, 22.908], [5.829, 2.231, 22.72], [5.791, 0.482, 24.677], [3.515, 7.499, 19.467], [5.789, 7.488, 24.677], [1.797, 0.619, 20.25], [3.011, 4.376, 16.759], [2.059, 6.071, 18.72], [0.536, 3.983, 24.669], [9.667, 7.483, 23.196], [10.046, 9.155, 18.835], [9.994, 7.552, 20.98], [7.713, 6.056, 20.248], [3.413, 0.197, 18.835], [8.678, 0.405, 19.16], [7.085, 9.23, 24.303], [7.034, 3.695, 20.638], [3.303, 2.234, 22.917], [5.832, 9.228, 22.719], [9.666, 3.983, 23.195], [0.537, 0.482, 24.67], [9.971, 5.779, 19.12], [8.553, 9.232, 22.909], [4.549, 3.982, 21.141], [7.82, 9.018, 20.094], [4.415, 7.486, 23.207], [2.218, 9.026, 19.024], [8.233, 7.481, 24.726], [2.978, 3.983, 24.729], [4.984, 7.483, 21.038], [5.79, 3.985, 24.678], [1.366, 2.812, 18.387], [8.23, 3.983, 24.721], [1.828, 9.232, 24.302], [10.023, 4.074, 21.136], [0.536, 7.483, 24.67], [6.895, 0.829, 20.012], [9.474, 2.317, 19.355], [5.866, 5.507, 20.661], [5.495, 3.448, 18.515], [0.72, 2.325, 20.496], [0.579, 5.727, 22.713], [7.476, 1.666, 17.408], [1.829, 5.731, 24.301], [7.085, 5.733, 24.302], [2.09, 7.439, 20.943], [4.622, 0.451, 21.089], [1.501, 2.582, 15.337], [9.666, 0.484, 23.196], [3.301, 9.236, 22.917], [2.977, 0.484, 24.732], [3.302, 5.735, 22.915], [0.576, 2.231, 22.715], [8.232, 0.482, 24.724], [4.417, 0.484, 23.208], [9.863, 0.355, 20.96], [8.663, 7.442, 19.113], [0.809, 9.218, 20.536], [5.998, 9.437, 20.66], [4.418, 3.985, 23.205], [1.95, 4.041, 20.429], [3.291, 4.048, 18.75], [4.496, 5.689, 19.199], [0.578, 9.228, 22.715], [8.549, 2.232, 22.908], [1.83, 2.232, 24.301], [2.975, 7.483, 24.73], [0.859, 5.806, 20.581], [3.752, 2.124, 19.339], [3.805, 7.398, 17.294], [7.958, 4.47, 17.755], [9.434, 9.66, 14.935], [5.608, 7.183, 16.785], [9.92, 9.059, 16.687], [2.41, 0.525, 17.114], [1.084, 1.733, 16.926], [9.08, 7.504, 17.046], [6.687, 3.298, 17.073], [0.549, 4.661, 13.974], [6.158, 4.189, 14.379], [2.698, 6.196, 15.016], [7.712, 3.808, 15.13], [6.693, 7.246, 18.225], [7.283, 0.613, 14.717], [1.866, 6.495, 16.753], [5.818, 5.574, 15.951], [4.758, 9.167, 19.126], [5.318, 3.087, 15.718], [1.093, 8.265, 16.451], [2.268, 4.358, 14.838], [5.041, 0.45, 17.255], [6.172, 5.801, 13.266], [6.051, 8.711, 15.76], [0.667, 5.276, 16.391], [10.076, 0.621, 17.191], [6.559, 10.473, 16.413]]}, "structure_after_r2SCAN": {"cell_angstrom": [10.5, 10.5, 30.0], "elements": "O O Si O O O O O O O Si O O O Si Si O O Si Si O O Si Si O O Si O Si Si O Si Si Si Si Si O Si Si O Si O Si O O O O O Si O O O O O O Si O O O O O O O Si O O Si O O O O O O Hf Hf Hf O O O Hf O O O O O Hf O O O Hf Hf Hf O O O Hf O O O O O Hf O O O O O O O Hf O O O O Hf O Hf O O Hf Hf O O O Hf O O O O O Hf O Hf Hf Hf Hf O Hf O O O Hf O Hf O O O O Nb Nb O Nb O Nb O Nb O O O O Nb O O O O Nb O O O O O Nb", "tags": "1010001011010010111101101000001110001111111110101111000010000010000101112211222121112211111212222121121221212212111112122111222222211112111222211111111111111111111111111111", "positions_angstrom": [[8.466, 8.82, 10.14], [10.096, 2.97, 6.192], [1.234, 9.415, 11.229], [10.276, 7.886, 8.315], [8.275, 9.634, 7.672], [0.673, 5.413, 7.434], [7.74, 3.652, 10.475], [6.567, 9.819, 5.527], [1.188, 6.358, 9.849], [1.03, 0.282, 12.056], [7.968, 6.648, 6.541], [3.796, 3.996, 13.414], [10.433, 0.871, 7.737], [6.603, 4.826, 8.533], [6.562, 6.932, 12.108], [10.237, 1.318, 6.182], [8.358, 9.861, 17.507], [9.739, 1.581, 13.46], [8.853, 0.291, 13.882], [2.412, 5.573, 10.523], [8.426, 7.992, 5.685], [3.708, 2.277, 11.318], [4.648, 3.32, 12.14], [3.906, 7.888, 8.091], [3.718, 6.465, 10.681], [9.047, 0.356, 5.558], [1.273, 0.52, 8.568], [5.052, 3.951, 6.712], [8.095, 9.594, 6.059], [8.754, 8.41, 8.624], [5.211, 4.229, 10.896], [4.003, 8.023, 10.992], [3.159, 2.657, 9.826], [2.573, 0.771, 6.028], [4.541, 2.48, 7.162], [5.128, 10.182, 6.192], [2.678, 8.761, 11.596], [0.152, 1.623, 12.106], [8.907, 8.702, 11.692], [7.995, 7.616, 12.458], [6.569, 4.716, 10.143], [5.342, 8.031, 11.917], [0.698, 4.371, 12.405], [2.654, 4.194, 9.743], [1.915, 5.341, 12.014], [2.347, 10.496, 7.463], [6.001, 2.87, 12.912], [4.578, 6.407, 7.942], [9.316, 3.45, 10.216], [10.005, 4.51, 11.298], [6.837, 6.206, 10.689], [9.775, 1.969, 10.755], [7.896, 7.128, 8.11], [5.435, 1.147, 6.874], [3.135, 2.264, 6.366], [9.962, 4.317, 7.154], [8.575, 10.082, 12.458], [4.354, 2.448, 8.769], [2.32, 7.533, 7.852], [6.473, 6.124, 6.184], [8.878, 5.3, 6.431], [1.109, 0.936, 5.347], [4.215, 8.625, 9.507], [0.96, 6.769, 8.328], [9.624, 3.639, 8.601], [4.681, 8.892, 7.077], [5.628, 5.337, 7.335], [1.88, 1.776, 9.387], [3.78, 10.468, 5.268], [10.514, 8.428, 11.691], [1.19, 2.836, 12.271], [1.081, 9.832, 9.663], [6.383, 5.874, 22.635], [7.638, 2.372, 24.217], [9.182, 4.36, 19.486], [6.008, 2.435, 20.381], [9.106, 5.876, 22.822], [6.384, 2.373, 22.635], [6.346, 0.624, 24.592], [4.008, 7.633, 19.393], [6.344, 7.629, 24.591], [2.305, 0.746, 20.193], [3.415, 4.482, 16.667], [2.54, 6.228, 18.624], [1.091, 4.125, 24.583], [10.222, 7.625, 23.11], [10.54, 9.272, 18.751], [10.511, 7.684, 20.9], [8.256, 6.161, 20.211], [3.903, 0.332, 18.761], [9.181, 0.528, 19.111], [7.64, 9.371, 24.217], [7.535, 3.823, 20.483], [3.858, 2.376, 22.831], [6.386, 9.37, 22.633], [10.22, 4.125, 23.109], [1.092, 0.624, 24.584], [10.475, 5.913, 19.027], [9.108, 9.374, 22.823], [5.087, 4.135, 21.054], [8.332, 9.156, 20.071], [4.97, 7.628, 23.121], [2.711, 9.159, 18.938], [8.787, 7.623, 24.64], [3.532, 4.125, 24.643], [5.49, 7.619, 20.956], [6.344, 4.127, 24.592], [1.847, 2.939, 18.333], [8.785, 4.125, 24.635], [2.383, 9.374, 24.216], [10.545, 4.209, 21.038], [1.09, 7.625, 24.584], [7.377, 0.959, 19.89], [9.98, 2.434, 19.275], [6.385, 5.658, 20.565], [5.972, 3.595, 18.398], [1.244, 2.47, 20.41], [1.134, 5.869, 22.627], [7.906, 1.79, 17.26], [2.384, 5.872, 24.215], [7.639, 5.875, 24.216], [2.601, 7.574, 20.867], [5.136, 0.591, 21.002], [1.885, 2.674, 15.27], [10.221, 0.626, 23.111], [3.856, 9.377, 22.831], [3.532, 0.625, 24.646], [3.856, 5.876, 22.829], [1.131, 2.373, 22.629], [8.787, 0.623, 24.638], [4.972, 0.626, 23.122], [10.382, 0.484, 20.884], [9.16, 7.574, 19.082], [1.315, 9.354, 20.449], [6.496, 9.577, 20.568], [4.972, 4.127, 23.12], [2.476, 4.187, 20.342], [3.788, 4.185, 18.627], [4.997, 5.832, 19.092], [1.133, 9.37, 22.629], [9.104, 2.374, 22.822], [2.385, 2.374, 24.215], [3.53, 7.625, 24.644], [1.367, 5.937, 20.487], [4.244, 2.263, 19.254], [4.279, 7.49, 17.187], [8.479, 4.545, 17.637], [9.67, 9.777, 14.897], [6.11, 7.218, 16.774], [10.314, 9.182, 16.608], [2.868, 0.654, 17.048], [1.537, 1.85, 16.877], [9.524, 7.617, 17.001], [7.158, 3.445, 16.937], [0.714, 4.679, 13.991], [6.421, 4.181, 14.272], [3.124, 6.32, 14.935], [8.031, 3.826, 14.932], [7.167, 7.342, 18.24], [7.49, 0.713, 14.66], [2.345, 6.706, 16.659], [6.367, 5.608, 15.959], [5.252, 9.288, 19.041], [5.647, 3.21, 15.679], [1.513, 8.428, 16.327], [2.483, 4.511, 14.818], [5.475, 0.566, 17.202], [6.231, 5.835, 13.236], [6.553, 8.754, 15.782], [1.144, 5.453, 16.306], [10.542, 0.722, 17.126], [6.989, 10.556, 16.397]]}, "run_times": ["melt and quench of 2 cells with the learned potential PET-MAD, 64 runs (172 atoms): 2,460 to 5,323 s each on 4 vCPUs (AMD EPYC, Intel Xeon).", "r²SCAN relaxation, 128 runs (172 atoms): 103 to 619 s each on 16 vCPUs (AMD EPYC, Intel Xeon).", "HSE06 single point, 4 runs (172 atoms): 422 to 573 s each on 16 vCPUs (AMD EPYC)."]}